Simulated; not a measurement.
{"property": "capture of carriers at a defect's level", "host": "monoclinic HfO₂", "formula": "HfO2", "space_group": "P2_1/c", "defect": "La on a site of Hf next to an interstitial Cu", "symbol": "La_Hf–Cu_i", "level": "(0/-1)", "series": ["Capture at the levels of La_Hf–Cu_i in monoclinic HfO₂", "Capture at the (0/-1) level of La_Hf in monoclinic HfO₂, alone and with a neighbouring defect", "Capture at the (0/-1) level of Cu_i in monoclinic HfO₂, alone and with a neighbouring defect"], "method": "Every value is calculated by DFT, and not measured, in our plane-wave PAW DFT code. Each is under its method's name: the screened hybrid HSE06; DD-r²SCAN, which is r²SCAN with a share of 1/ε∞ = 0.22 of unscreened exact exchange; the middle-range hybrid HISS; or plain r²SCAN, whose gap is too narrow. The cell has 144 sites, on r²SCAN's lattice, with one mean-value k-point and smooth cutoffs centred on 510 eV (HSE06 and HISS) and 540 eV (DD-r²SCAN and r²SCAN). Each charge's start came from a search of many sites, shapes and spins in r²SCAN and HSE06, on an earlier build. HSE06 relaxed those starts. To find two states that a downhill path joins, one charge's structure is then given the other charge and relaxed. Each method relaxed both states at those spins, and followed each along the line through the minima, with closed shells kept unpolarised. Lower electronic states were searched for at both minima's structures, and not at the other points. The points take a looser SCF tolerance than the default, which moved a test's energy by under 0.2 meV. Where the carrier leaves its orbital on the defect, the difference of the two curves is extended as a straight line. Levels have Kumagai and Oba's correction (Phys. Rev. B 89, 195205), and count from that method's own band edges. The ions beyond the cell are added, as a second vibration that a point charge displaces, to the relaxation energies, Huang–Rhys factors, light, barriers and cross-sections. Cross-sections follow Alkauskas, Yan and Van de Walle (Phys. Rev. B 90, 075202), on each method's anharmonic curves. All take HSE06's electron–phonon coupling with the bands within 26 meV of the edge, uncorrected for the cell's charge, and a point charge's Sommerfeld factor at HSE06's harmonic mean mass. That analysis is by our own code. There is no spin–orbit coupling, dispersion term, vibrational entropy or narrowing of the gap by vibrations.", "lab_check": {"result": "This kind missed most of the marks that were set before it was compared with measurements. Only its levels passed. The figures are HSE06's, mostly for Si, Ge and GaN, and no gate oxide or silicon nitride was checked.", "levels": "Passed in HSE06 and DD-r²SCAN, and missed in the other two. 55 of 57 were found, and missed by 0.13 eV on average (10% of the gap), and by up to 0.67. DD-r²SCAN's missed by 0.13, HISS's by 0.18 and r²SCAN's by 0.28. Differences within a host missed by 0.14 eV, which is 90% of their mean size, though those over 0.2 eV had the right sign in 93% of pairs. The only three in oxides (Ga₂O₃ and ZnO) were all about 0.4 eV too shallow (34 to 71% of their depth). HSE06's gaps of GaN and AlN are 8% too narrow, and the other hybrids' 5 to 16% too wide. Oxides' gaps may be further off.", "relaxation_energies": "Missed. 20 were too large by 0.17 eV on average (53% of the measured mean), as an offset and not a factor, and the other hybrids' were larger still. In GaN about 0.07 eV of that comes from how the measured ones are defined. Changes within a host were good to 28%, and those over 0.1 eV had the right sign in 96% of pairs. Ten phonon energies were 37% too low, largely as they leave out the ions beyond the cell.", "light": "Missed. All 16 energies were too low, by 0.45 eV on average (17%; DD-r²SCAN's missed by 12% and HISS's by 11%) and by up to 1.3 in ZnO, though changes over 0.2 eV within a host all had the right sign. Ten widths in GaN were within 11% on average, but their order was unreliable.", "cross_sections": "Missed badly. 30 of 44 got a value. The 16 that release under three times their relaxation energy were off by a median factor of 10, and by up to 10⁵. The other 14 were off by a median factor of about 6,000, and by up to 10¹⁰ or more, nearly all too low, as were all 7 at attractive centres.", "barriers": "Missed. The cross-sections' own had a value for only 11, which missed by 0.02 eV on average, or as much as their size. Of the 16 classical barriers on the curves, 8 were under 0.1 eV, and the rest were 0.12 to 2.3 eV. So a high barrier or a small cross-section here doesn't show that the real capture is slow."}, "known_error": "A random sample, of 69 levels of 25 defects, was repeated in HSE06 in a cell about twice as large, at one k-point. In gaps over 2 eV the levels moved by 0.3% of the gap on average, the relaxation energies by 1.5% of their mean and the barriers by 5% of theirs. In narrower gaps those were 1.3%, 7% and 27%, the last mostly in a few cases. Cross-sections typically moved under twofold, but at worst by over 10⁵ (in Ge). By the later, fuller set of those repeats, about one in nine distances between the minima, and one in seven Huang–Rhys factors, moved by 10% or more. Searching 26 crossings in all coordinates changed their barriers by about 20% of their mean, and lowered 5 by over 0.1 eV. In a small cell, VASP's HSE06 repeated 172 sums of the two relaxation energies to 0.3% of their mean in the wider gaps, and to 0.5% in the narrower. In one more it ended in another electronic state, and was 55% higher. A barrier that rests on an extended curve is rough. Searching 61 defects again, with three times the random moves, found a lower state at 7 of their 183 stable charges (4%).", "definitions": "Q is the mass-weighted distance along the straight line from the higher charge's minimum (x = 0) to the lower's (x = 1). A charge's relaxation energy is its energy at the other's structure above its own minimum. Its phonon energy is from the cell's curvature along Q about that minimum, and its Huang–Rhys factor counts the phonons in its relaxation. A barrier on the curves is the least classical energy at which the two states meet, with the carrier at its band's edge. Tunnelling or a crossing off the line can make a real activation energy far lower, and a repulsive centre's field adds to it. Marcus's is (released − λ)²/4λ, for the mean relaxation energy λ, where the two are within twofold. A capture is inverted if it releases more than the final charge's relaxation energy. Light's energies are vertical ones, between the level and that band's edge. They're given where they lie in the gap and both charges keep the carrier on the defect, and don't show that it glows. A width is at half height, for a Gaussian. It takes one vibration along the line for all those in the cell, and so is narrower than they would give wherever soft and stiff ones both take part. A cross-section is for direct capture by many phonons alone, into one final structure, and is the coefficient over √(3kT/m), with the density-of-states mass. It leaves out capture through excited or hydrogen-like states, other vibrations, Auger capture and light, so a real one can be far larger. The carrier is taken to be in its band, though many oxides trap holes by themselves. A host's atom between the sites, with an empty site beside it, has sometimes just swung aside by about 1 Å, with its bonds whole. A small v is a vacancy.", "notes_with_values_in_HSE06_unless_they_name_another_method": ["In this host HSE06 traps a hole with no defect, about 0.11 eV from its band's edge. So a defect binds one only by as much as its level is deeper than that.", "Some of these results are doubtful; see the notes after them."], "band_gap_eV": {"HSE06": 5.72, "DD-r²SCAN": 6.58, "HISS": 6.58, "r²SCAN": 4.59}, "level_above_valence_band_eV": {"HSE06": 5.17, "DD-r²SCAN": 5.69, "HISS": 5.93, "r²SCAN": 4.32}, "distance_between_the_minima_u½Å": {"HSE06": 2.87, "DD-r²SCAN": 2.95, "HISS": 3.0, "r²SCAN": 2.8}, "longest_move_of_an_atom_Å": {"HSE06": 0.21, "DD-r²SCAN": 0.22, "HISS": 0.22, "r²SCAN": 0.21}, "part_of_each_relaxation_energy_from_ions_beyond_the_cell_eV": 0.28, "states": [{"charge": 0, "net_spin_μB": 0, "structure_in_HSE06": "One La lies on a 7-fold site of Hf, with 7 O at 2.24 to 2.46 Å. One Cu lies between the sites, with 4 O at 1.87 to 2.44 Å and 4 Hf at 2.60 to 2.84 Å. Those two atoms are 3.14 Å apart.", "relaxation_energy_eV": {"HSE06": 1.27, "DD-r²SCAN": 1.35, "HISS": 1.4, "r²SCAN": 1.2}, "phonon_energy_meV": {"HSE06": 33, "DD-r²SCAN": 34, "HISS": 34, "r²SCAN": 33}, "Huang_Rhys_factor": {"HSE06": 33.0, "DD-r²SCAN": 35.0, "HISS": 36.0, "r²SCAN": 31.0}}, {"charge": -1, "net_spin_μB": 1, "structure_in_HSE06": "One La lies on a 7-fold site of Hf, with 7 O at 2.24 to 2.45 Å. One Cu lies between the sites, with 4 O at 1.94 to 2.49 Å and 4 Hf at 2.59 to 2.76 Å. Those two atoms are 3.05 Å apart.", "relaxation_is_a_rough_one_from_an_extended_curve_in": "HSE06, DD-r²SCAN, HISS and r²SCAN", "relaxation_energy_eV": {"HSE06": 1.01, "DD-r²SCAN": 1.1, "HISS": 1.14, "r²SCAN": 0.96}, "phonon_energy_meV": {"HSE06": 30, "DD-r²SCAN": 30, "HISS": 30, "r²SCAN": 28}, "Huang_Rhys_factor": {"HSE06": 28.0, "DD-r²SCAN": 30.0, "HISS": 32.0, "r²SCAN": 28.0}}], "electron_capture": {"reaction": "La_Hf–Cu_i(0) + e⁻ → La_Hf–Cu_i(-1)", "centre": "neutral", "energy_released_eV": {"HSE06": 0.55, "DD-r²SCAN": 0.89, "HISS": 0.65, "r²SCAN": 0.26}, "barrier_rests_on_an_extended_curve_in": "HSE06, DD-r²SCAN, HISS and r²SCAN", "barrier_on_the_curves_eV": {"HSE06": 0.07, "DD-r²SCAN": 0.01, "HISS": 0.07}, "Marcus's_barrier_eV": {"HSE06": 0.08, "DD-r²SCAN": 0.02, "HISS": 0.08, "r²SCAN": 0.16}, "absorbed_light_that_frees_the_carrier_eV": {"HSE06": 1.82, "DD-r²SCAN": 2.24, "HISS": 2.04, "r²SCAN": 1.46}, "doubts_on_the_cross_section": "A value over 2.7e-14 cm² passes what s-wave scattering allows at 300 K, so it only shows that the capture is very fast.", "direct_multiphonon_cross_section_at_300_K_cm²": {"HSE06": 8.4e-15, "DD-r²SCAN": 5.9e-14, "HISS": 8.3e-15, "r²SCAN": 3.7e-16}, "its_range_among_the_hybrids_in_decades": 0.9, "in_HSE06": {"coupling_eV_per_u½Å": 0.062, "coupling_taken_at": "La_Hf–Cu_i(-1)", "Sommerfeld_factor_at_300_K": 1.0, "coefficient_at_300_K_cm³_per_s": 7.9e-08, "cross_section_cm²": {"150 K": 6.7e-15, "450 K": 9.8e-15}, "its_activation_energy_near_300_K_eV": 0.01}}, "hole_capture": {"reaction": "La_Hf–Cu_i(-1) + h⁺ → La_Hf–Cu_i(0)", "centre": "attractive", "energy_released_eV": {"HSE06": 5.17, "DD-r²SCAN": 5.69, "HISS": 5.93, "r²SCAN": 4.32}, "barrier_on_the_curves_eV": {"HSE06": "over 2.5", "DD-r²SCAN": "over 2.5", "HISS": "over 2.5"}, "Marcus's_barrier_eV": {"HSE06": "over 2.5", "DD-r²SCAN": "over 2.5", "HISS": "over 2.5", "r²SCAN": 2.43}, "emitted_light_eV": {"HSE06": 3.9, "DD-r²SCAN": 4.34, "HISS": 4.54, "r²SCAN": 3.12}, "its_width_at_0_K_eV": {"HSE06": 0.55, "DD-r²SCAN": 0.56, "HISS": 0.57, "r²SCAN": 0.54}, "doubts_on_the_cross_section": "In HSE06 the capture releases over three times its relaxation energy, where one vibration gives far too little, and other routes usually take over. An attractive centre often captures much faster through its hydrogen-like states.", "direct_multiphonon_cross_section_at_300_K_cm²": {"HSE06": "under 1e-24", "DD-r²SCAN": "under 1e-24", "HISS": "under 1e-24", "r²SCAN": "under 1e-24"}, "in_HSE06": {"coupling_eV_per_u½Å": 0.0094, "coupling_taken_at": "La_Hf–Cu_i(-1)", "Sommerfeld_factor_at_300_K": 15.0}}, "agreement_between_methods": {"the_level_lies": {"in the gap's upper half": "HSE06, DD-r²SCAN, HISS and r²SCAN"}, "the_lower_barrier_on_the_curves_is": {"the electron's": "HSE06, DD-r²SCAN, HISS and r²SCAN"}, "the_electron's_capture_is": {"not inverted": "HSE06, DD-r²SCAN, HISS and r²SCAN"}, "the_hole's_capture_is": {"inverted": "HSE06, DD-r²SCAN, HISS and r²SCAN"}, "range_of_λ_among_the_hybrids_as_percent_of_its_mean": 11}, "atoms_in_HSE06": {"orbital_that_takes_the_carrier": "By Löwdin's projections at x = 0.5 and one k-point, which can make like atoms differ, it has 18% on Hf1 (mostly d), 15% on Cu1 (mostly s), 15% on Hf4 (mostly d), 10% on Hf5 (mostly d) and 5% on O1 (mostly p), and 5% on the half of the atoms that is furthest from the defect.", "bonds_and_near_distances_that_change_most_Å_from_0_to_-1": ["O2–Cu1 1.956 → 2.232", "Hf4–Cu1 2.845 → 2.689", "Hf6–O2 2.188 → 2.082", "Hf3–Cu1 2.737 → 2.654", "Hf2–Cu1 2.689 → 2.765", "O12–Hf7 2.177 → 2.103"], "columns": "atom | place at x = 0, in Å from the defect's middle | move to x = 1, in Å | moments at x = 0 and 1, in μB | Bader charges likewise", "nearest_atoms": ["La1 | 0.01 0.25 1.55 | 0.01 0.01 -0.01 | 0.00 0.01 | 2.17 2.16", "Cu1 | -0.01 -0.25 -1.55 | -0.08 0.10 0.06 | 0.00 0.21 | 0.61 0.29", "O1 | -0.86 1.10 -0.56 | -0.14 0.12 0.12 | 0.00 0.08 | -1.31 -1.31", "O2 | 1.54 -1.11 -2.37 | 0.09 -0.11 -0.04 | 0.00 0.07 | -1.38 -1.39", "O3 | -1.31 -1.72 -1.33 | 0.03 0.04 -0.01 | 0.00 0.00 | -1.36 -1.35", "O4 | -1.94 -0.77 1.13 | 0.00 0.00 0.01 | 0.00 0.00 | -1.35 -1.35", "O5 | -1.16 2.03 2.25 | -0.01 -0.01 0.03 | 0.00 0.00 | -1.34 -1.34", "O6 | 0.84 -1.30 3.04 | 0.00 0.00 0.00 | 0.00 0.00 | -1.40 -1.40", "O7 | 1.26 1.44 3.23 | 0.00 0.00 0.00 | 0.00 0.00 | -1.40 -1.40", "O8 | 1.71 1.52 0.38 | 0.02 0.01 0.01 | 0.00 0.02 | -1.41 -1.41", "O9 | 1.26 -1.38 0.20 | -0.01 0.00 0.01 | 0.00 0.01 | -1.40 -1.40", "Hf1 | 0.99 0.38 -3.87 | 0.00 -0.03 0.08 | 0.00 0.15 | 2.72 2.64", "O10 | -0.77 -0.74 -3.99 | -0.01 -0.01 0.00 | 0.00 0.01 | -1.37 -1.37", "O11 | -0.20 1.89 -3.11 | 0.01 0.05 -0.03 | 0.00 0.03 | -1.36 -1.36", "Hf2 | 0.51 -2.85 -1.11 | 0.02 0.03 -0.03 | 0.00 0.01 | 2.72 2.73", "Hf3 | -2.60 -0.12 -0.69 | -0.01 0.03 0.03 | 0.00 0.01 | 2.73 2.71", "O12 | 2.12 1.38 -2.20 | 0.11 0.02 -0.04 | 0.00 0.05 | -1.41 -1.42", "Hf4 | 0.53 2.52 -1.18 | -0.01 -0.07 -0.03 | 0.00 0.13 | 2.75 2.65", "Hf5 | 2.75 -0.08 -0.71 | -0.05 0.00 -0.04 | 0.00 0.09 | 2.75 2.71", "Hf6 | 3.15 -2.26 -3.32 | 0.03 -0.01 -0.02 | 0.00 0.02 | 2.77 2.76", "Hf7 | 3.16 2.93 -3.33 | 0.00 0.00 -0.01 | 0.00 0.01 | 2.77 2.76"]}, "curves_in_HSE06": {"columns": "x | Q in u½Å | the cell's energy in eV above its own minimum, of La_Hf–Cu_i(0) | of La_Hf–Cu_i(-1). Brackets mark a point that the curve leaves out, as one charge's electrons are changing their state there or before it, and a dash one that wasn't obtained.", "points": ["-1.37 | -3.93 | 2.642 | –", "-1.05 | -3.00 | 1.431 | –", "-0.72 | -2.05 | 0.623 | –", "-0.37 | -1.05 | 0.154 | (0.809)", "0.00 | 0.00 | 0.000 | (0.620)", "0.25 | 0.72 | 0.066 | 0.423", "0.50 | 1.43 | 0.258 | 0.203", "0.75 | 2.15 | 0.566 | 0.053", "1.00 | 2.87 | 0.986 | 0.000", "1.41 | 4.04 | 1.909 | 0.152", "1.81 | 5.20 | 3.082 | 0.608", "2.22 | 6.38 | 4.554 | 1.405", "2.65 | 7.61 | 6.379 | 2.604"]}, "host_crystal": {"primitive_cell_Å": ["5.1136 0.0000 -0.0068", "0.0000 5.1816 0.0000", "-0.8647 0.0000 5.2237"], "supercell_matrix": [[-1, 2, -1], [1, 2, 1], [2, -1, -1]], "nearest_image_Å": 12.4, "means_over_directions_in_r²SCAN": {"optical_permittivity": 4.55, "static_permittivity": 17.6, "mean_longitudinal_optical_phonon_meV": 83}, "masses_of_one_band_and_valley_in_HSE06": {"electron": {"density_of_states": 1.6, "harmonic_mean": 1.3}, "hole": {"density_of_states": 3.1, "harmonic_mean": 2.7}}}, "notes_on_the_results": {"notes_with_values_in_HSE06_unless_they_name_another_method": ["This La_Hf–Cu_i(0) lies 0.04 eV above the lowest that was found at that charge. The level between the two charges' lowest states is at 5.21 eV from the valence band's edge.", "La_Hf–Cu_i(-1) is never the lowest charge (a negative U), by at least 0.19 eV: 0 and -2 are equal at 5.02 eV from the valence band's edge."]}, "run_times": ["HSE06 relaxation and search for lower electronic states in our DFT code, 3 runs (145 atoms): 32 to 36 s each on one H100.", "HSE06 in our DFT code: both charges' relaxations, the points of both curves, and the searches for lower electronic states (145 atoms): 232 s on one H100.", "HSE06 relaxation of the perfect supercell, and band edges in the primitive cell, in our DFT code (144 atoms): 19 s on one H200.", "HSE06 electron–phonon couplings with the band edges in our DFT code (145 atoms): 123 s on one H100.", "DD-r²SCAN in our DFT code: both charges' relaxations, the points of both curves, and the searches for lower electronic states (145 atoms): 310 s on one H100.", "DD-r²SCAN relaxation of the perfect supercell, and band edges in the primitive cell, in our DFT code (144 atoms): 17 s on one H200.", "HISS in our DFT code: both charges' relaxations, the points of both curves, and the searches for lower electronic states (145 atoms): 288 s on one H100.", "HISS relaxation of the perfect supercell, and band edges in the primitive cell, in our DFT code (144 atoms): 49 s on one H200.", "r²SCAN in our DFT code: both charges' relaxations, the points of both curves, and the searches for lower electronic states (145 atoms): 1,426 s on 32 vCPUs (AMD EPYC 9755).", "r²SCAN relaxation of the perfect supercell, and band edges in the primitive cell, in our DFT code (144 atoms): 20 s on 32 vCPUs (AMD EPYC)."]}